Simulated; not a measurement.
{"formula": "Cs3La2NpSe6", "space_group": "C2/m", "property": "orbital make-up of the electronic states", "method": {"name": "r²SCAN+rVV10, with Löwdin's projections of the states", "program": "our DFT code", "known_error": "In our tests on 61 crystals, our DFT code and VASP agreed within 0.05 eV on a centre and 1 point on a share nine times in ten, but another choice of orbitals often changes a share by 10 to 60% of itself, and typically moves a centre by 0.1 eV, or by 0.3 for an early metal's d and 0.7 for a metal's p."}, "notes": ["Our DFT code projects the states on free atoms' orbitals, made orthogonal by Löwdin's method, and our own script averages over energy, so counts and shares are approximate.", "A shell's centre is the mean energy of the middle 80% of its filled states, over all its element's atoms, and its marks are the means around their 10% and 90% points. Its count includes its share of the bonds, so a formally empty shell has one too.", "Energies are from the valence-band top, and states are counted down to −12 eV, or −17 for Cs 5p, La 5d, Np 6d and Se 4p. A shell may have gaps between its marks, so its centre is a mean and needn't be a level. Weight in a distant band can pull a mark far out, and the centre too.", "In reality the 5f states of Np are much changed by spin–orbit coupling and by correlation, which are left out, so their figures are only a rough guide.", "The shares of the highest filled and the lowest empty state are means over any states that are degenerate with them. Those within 0.3 eV can differ, since a flatter band nearby can outweigh that state.", "The rest of the states lies in shells that aren't named, such as most elements' outer s, or in no orbital, as between the atoms. Most metals' empty p shells aren't projected on, so their neighbours' counts and shares take in part of that weight.", "The empty d shell of Cs isn't projected on, so the other atoms' shares take in part of that weight.", "The d shells of La and Np are wide enough to take in part of the neighbours' states, so their weight in the filled states can be too high.", "The f shell of La is empty in the free atom, so its count is mixed in from other states, and its weight in the filled states depends much on the projection.", "These states are calculated without spin–orbit coupling, which would split Cs 5p and Se 4p.", "The remaining notes are on the crystal's structure and ground state.", "A partly filled 5f shell has several states in r²SCAN, and a calculation can end in one that is up to 0.1 eV per atom above the lowest, with another gap and another ranking of the magnetic orders.", "The ground state's moments on neptunium are the spins alone, without the orbital moments that spin–orbit coupling brings. The real moments on neptunium, and their order, may be quite different, or they may vanish.", "r²SCAN puts the filled 5f levels of neptunium too high and the empty ones too low, so the real gap may be much wider than r²SCAN's.", "With spin–orbit coupling a gap in r²SCAN+rVV10 is usually too narrow, so it needn't be nearer the real one than the gap without.", "r²SCAN+rVV10 can choose the wrong magnetic order, or give one to a crystal that really has none."], "caution": "The crystal's structure or ground state is in some doubt; see the notes after the results.", "structure": {"cell": {"a": 7.653, "b": 13.255, "c": 8.703, "beta": 107.02}, "sites": [["Cs", "2a", 0, 0, 0], ["Cs", "4g", 0, 0.3319, 0], ["La", "4h", 0, 0.1664, 0.5], ["Np", "2d", 0, 0.5, 0.5], ["Se", "4i", 0.2362, 0, 0.6928], ["Se", "8j", 0.2281, 0.3361, 0.692]], "relaxed_in": "r²SCAN+rVV10", "starting_structure": "a calculated one from the Alexandria database"}, "values": {"filled_shells": {"Cs 5p": {"electrons_per_atom": 6.0, "centre_eV": -9.11, "lower_mark_eV": -9.5, "upper_mark_eV": -8.9}, "La 5d": {"electrons_per_atom": 1.7, "centre_eV": null, "lower_mark_eV": null, "upper_mark_eV": -2.0}, "La 4f": {"electrons_per_atom": 0.2, "centre_eV": -1.79, "lower_mark_eV": -2.6, "upper_mark_eV": -1.2}, "Np 6d": {"electrons_per_atom": 1.8, "centre_eV": null, "lower_mark_eV": null, "upper_mark_eV": -2.1}, "Np 5f": {"electrons_per_atom": 4.2, "centre_eV": -0.29, "lower_mark_eV": -1.6, "upper_mark_eV": -0.1}, "Se 4p": {"electrons_per_atom": 4.8, "centre_eV": -2.3, "lower_mark_eV": -3.2, "upper_mark_eV": -1.6}}, "shares_within_0.3_eV_of_the_valence_band_top_percent": {"Np 5f": 88, "Se 4p": 8, "La 5d": 2, "La 4f": 1, "the rest": 1}, "shares_within_0.3_eV_of_the_conduction_band_bottom_percent": {"La 5d": 44, "Np 6d": 17, "Se 4p": 6, "Np 5f": 5, "La 4f": 2, "the rest": 26}, "shares_of_the_highest_filled_state_percent": {"Np 5f": 79, "Se 4p": 16, "La 5d": 2, "La 4f": 2, "the rest": 1}, "shares_of_the_lowest_empty_state_percent": {"La 5d": 47, "Np 6d": 19, "Se 4p": 5, "the rest": 29}}, "ground_state": {"method": "r²SCAN+rVV10", "program": "our DFT code", "energy_above_hull_meV_per_atom": 1, "magnetic_order": "antiferromagnetic"}, "notes_on_the_results": {"notes": ["Part of La 5d lies far down, among the s bands, which pull its lower mark down to −11.1 eV, and can pull its centre too, which comes out at −3.33 eV, so neither is given as a value.", "Part of Np 6d lies far down, among the s bands, which pull its lower mark down to −12.4 eV, and can pull its centre too, which comes out at −3.76 eV, so neither is given as a value.", "The highest energy at which Cs 5p holds most of the states is −8.88 eV, and the next band begins 5.10 eV above that.", "The remaining notes are on the crystal's structure and ground state.", "The ground state's band edges weren't searched for again with spin–orbit coupling, so its gap with that may be too wide."]}, "run_times": {"this_property": ["Our DFT code, r²SCAN+rVV10 single point with density of states (24 atoms, 36 k-points, 240-point k-mesh for the density of states, spin-polarised): 14 min on 16 vCPUs (Intel Xeon)."]}}